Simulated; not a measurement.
{"series": "Permittivity and gap: rutile TiO₂ with 4 Zn for Ti in 12 formula units, made neutral, in the lowest arrangement found, stress-free", "what_changes": "what makes it neutral", "about": "These values are gathered from the members' own records, and the series may have further members that aren't given here. A pair of members is compared in the methods that have both. The methods disagree on it if two put it in opposite orders, each by more than any stated margin, and it's otherwise too close to tell if one is within that margin. Signs are counted likewise. A percentage is null where the mean size is within the margin. Agreement between methods doesn't show that they're right.", "quantities": [{"quantity": "1000 over the mean static permittivity", "methods_and_checks": ["DFT in VASP at 0 K, in small ordered cells, from structures that the learned potential PET-MAD proposed. Each functional has its own relaxations. A ferroelectric cell's permittivity is that of one frozen domain. So a dopant or strain that makes it more polar can lower it here, and yet raise it at room temperature, by bringing the Curie point nearer. No such permittivity has a check against measurements. Of the checks against measurements that bear on such cells, r²SCAN+rVV10 passed 1 and missed 3, as the members' records say. It missed the check of changes with doping and alloying. A doped cell is one arrangement in one shape of cell, either of which can decide the sign of a change. Undoped rutile TiO₂ is much too soft here. Its permittivity in r²SCAN+rVV10 is about 270 along a and 440 along c, against a measured 90 and 167 at room temperature, and 115 and 251 at 4 K (Samara and Peercy). So it probably turns polar too readily with strain or dopants. In PBEsol even the stress-free crystal distorts, by its vibration at (½, ½, ¼), which the real one doesn't."], "members": [{"member": "8 Sb for Ti", "note": "As the cell repeats, its added Sb and Zn atoms form an endless network of sites under 4.7 Å apart. Its own record lists a doubt.", "r²SCAN+rVV10": 83.0, "PBEsol": 75.8, "LDA": 79.7}, {"member": "8 Ta for Ti", "note": "As the cell repeats, its added Ta and Zn atoms form an endless network of sites under 4.7 Å apart.", "r²SCAN+rVV10": 27.7, "PBEsol": 25.8, "LDA": 28.0}], "agreement": {"margin": 0.7, "all methods": {"on_each_member's_sign": {"agree": 2, "disagree": 0}, "on_each_pair's_order": {"agree": 1, "disagree": 0}}, "PBEsol against r²SCAN+rVV10": {"on_each_member's_sign": {"agree": 2, "disagree": 0}, "on_each_pair's_order": {"agree": 1, "disagree": 0}, "mean_difference": -4.55, "mean_absolute_difference_as_percent_of_the_mean_size": 8.2, "mean_absolute_difference_in_changes_between_members_as_percent_of_their_mean_size": 9.6}, "LDA against r²SCAN+rVV10": {"on_each_member's_sign": {"agree": 2, "disagree": 0}, "on_each_pair's_order": {"agree": 1, "disagree": 0}, "mean_difference": -1.5, "mean_absolute_difference_as_percent_of_the_mean_size": 3.3, "mean_absolute_difference_in_changes_between_members_as_percent_of_their_mean_size": 6.5}}}, {"quantity": "the permittivity between fields of ±1 MV/cm along the most polarisable axis", "methods_and_checks": ["DFT in VASP at 0 K, in small ordered cells, from structures that the learned potential PET-MAD proposed. Each functional has its own relaxations. Of the checks against measurements that bear on such cells, r²SCAN+rVV10 passed none and missed 1, as the members' records say. A doped cell is one arrangement in one shape of cell, either of which can decide the sign of a change."], "members": [{"member": "8 Sb for Ti", "note": "As the cell repeats, its added Sb and Zn atoms form an endless network of sites under 4.7 Å apart. Its own record lists a doubt.", "r²SCAN+rVV10": 13.0, "PBEsol": 14.3, "LDA": 13.6}, {"member": "8 Ta for Ti", "note": "As the cell repeats, its added Ta and Zn atoms form an endless network of sites under 4.7 Å apart.", "r²SCAN+rVV10": 36.7, "PBEsol": 39.4, "LDA": 36.1}], "agreement": {"margin": 1.1, "all methods": {"on_each_member's_sign": {"agree": 2, "disagree": 0}, "on_each_pair's_order": {"agree": 1, "disagree": 0}}, "PBEsol against r²SCAN+rVV10": {"on_each_member's_sign": {"agree": 2, "disagree": 0}, "on_each_pair's_order": {"agree": 1, "disagree": 0}, "mean_difference": 2.0, "mean_absolute_difference_as_percent_of_the_mean_size": 8.0, "mean_absolute_difference_in_changes_between_members_as_percent_of_their_mean_size": 5.9}, "LDA against r²SCAN+rVV10": {"on_each_member's_sign": {"agree": 2, "disagree": 0}, "on_each_pair's_order": {"agree": 1, "disagree": 0}, "mean_difference": 0.0, "mean_absolute_difference_as_percent_of_the_mean_size": 2.4, "mean_absolute_difference_in_changes_between_members_as_percent_of_their_mean_size": 5.1}}}, {"quantity": "the gap, in eV", "methods_and_checks": ["DFT in VASP at 0 K, in small ordered cells, from structures that the learned potential PET-MAD proposed. Each functional has its own relaxations, but for the hybrids and any G₀W₀, which are on the r²SCAN+rVV10 structures. Of the checks against measurements that bear on such cells, HSE06 passed 1 and missed none, as the members' records say. A doped cell is one arrangement in one shape of cell, either of which can decide the sign of a change."], "members": [{"member": "8 Sb for Ti", "note": "As the cell repeats, its added Sb and Zn atoms form an endless network of sites under 4.7 Å apart. Its own record lists a doubt.", "r²SCAN+rVV10": 1.64, "PBEsol": 0.79, "LDA": 1.06, "HSE06": 2.8, "dielectric-dependent hybrid": 3.14}, {"member": "8 Ta for Ti", "note": "As the cell repeats, its added Ta and Zn atoms form an endless network of sites under 4.7 Å apart.", "r²SCAN+rVV10": 3.41, "PBEsol": 2.85, "LDA": 2.79, "HSE06": 4.52, "dielectric-dependent hybrid": 4.58}], "agreement": {"margin": 0.02, "all methods": {"on_each_member's_sign": {"agree": 2, "disagree": 0}, "on_each_pair's_order": {"agree": 1, "disagree": 0}}, "PBEsol against r²SCAN+rVV10": {"on_each_member's_sign": {"agree": 2, "disagree": 0}, "on_each_pair's_order": {"agree": 1, "disagree": 0}, "mean_difference": -0.705, "mean_absolute_difference_as_percent_of_the_mean_size": 27.9, "mean_absolute_difference_in_changes_between_members_as_percent_of_their_mean_size": 16.4}, "LDA against r²SCAN+rVV10": {"on_each_member's_sign": {"agree": 2, "disagree": 0}, "on_each_pair's_order": {"agree": 1, "disagree": 0}, "mean_difference": -0.6, "mean_absolute_difference_as_percent_of_the_mean_size": 23.8, "mean_absolute_difference_in_changes_between_members_as_percent_of_their_mean_size": 2.3}, "HSE06 against r²SCAN+rVV10": {"on_each_member's_sign": {"agree": 2, "disagree": 0}, "on_each_pair's_order": {"agree": 1, "disagree": 0}, "mean_difference": 1.13, "mean_absolute_difference_as_percent_of_the_mean_size": 45.0, "mean_absolute_difference_in_changes_between_members_as_percent_of_their_mean_size": 2.8}, "dielectric-dependent hybrid against r²SCAN+rVV10": {"on_each_member's_sign": {"agree": 2, "disagree": 0}, "on_each_pair's_order": {"agree": 1, "disagree": 0}, "mean_difference": 1.33, "mean_absolute_difference_as_percent_of_the_mean_size": 52.9, "mean_absolute_difference_in_changes_between_members_as_percent_of_their_mean_size": 18.6}}}]}